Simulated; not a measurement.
{"formula": "BeTe", "space_group": "P6_3mc", "property": "point defect", "of": {"defect": "interstitial Te"}, "method": {"name": "r²SCAN supercell at one k-point, searched from several starting structures in PBEsol, corrected for its size, and set against HSE06's band edges", "program": "VASP 6.6.1, with our DFT code for the band edges and the permittivity, and pydefect 0.10.1 for the correction"}, "notes": ["Charges from +2 to −2 were calculated, in a supercell of 48 atoms whose images lie 10.3 Å apart. There, at one mean-value k-point, away from Γ, VASP relaxed 20 defect structures with PBEsol, and then, with r²SCAN, the best at each charge that the defect held. A relaxation stops, often at its first step in the second functional, once it is predicted to gain under 4 meV more in the first or 8 meV in the second, and that gain is counted. One that runs out of steps may have up to 50 meV left. The size correction (after Kumagai and Oba) uses a static permittivity of 7.9 to 8.3 by axis.", "The remaining notes are on the crystal's structure and ground state.", "The gap in r²SCAN is typically 20 to 30% too narrow, by our tests.", "With spin–orbit coupling a gap in r²SCAN is usually too narrow, so it needn't be nearer the real one than the gap without."], "caution": "Some of these results are doubtful; see the notes after them.", "structure": {"cell": {"a": 3.987, "c": 6.582}, "sites": [["Be", "2b", "1/3", "2/3", 0], ["Te", "2b", "1/3", "2/3", 0.3736]], "relaxed_in": "r²SCAN", "starting_structure": "a calculated one from the Materials Project"}, "values": {"host_band_gap_eV": 2.92, "stable_charges": [2, 1, 0, -2], "transition_levels": [{"charges": "+2/+1", "above_valence_band_eV": 0.1, "below_conduction_band_eV": 2.82}, {"charges": "+1/0", "above_valence_band_eV": 0.26, "below_conduction_band_eV": 2.66}, {"charges": "0/-2", "above_valence_band_eV": 2.31, "below_conduction_band_eV": 0.6}], "formation_energy_with_fermi_level_at_valence_band_top_eV": {"+2": 3.88, "+1": 3.98, "0": 4.24, "-1": 6.68, "-2": 8.86}, "formation_energy_with_fermi_level_in_mid_gap_eV": 4.24, "growth_for_these_energies": {"favours_the_defect": "most", "chemical_potentials_from_elements_at_0_K_eV": {"Te": 0.0}, "in_equilibrium_with": ["elemental Te"]}, "opposite_growth": {"chemical_potentials_from_elements_at_0_K_eV": {"Te": -0.92}, "in_equilibrium_with": ["elemental Be"], "adds_to_formation_energy_eV": 0.92}, "unpaired_electrons": {"+2": 0, "+1": 1, "0": 0, "-2": 0}, "capture_of_a_carrier": {"charge_before": -2, "captures": "hole", "zero_phonon_line_eV": 2.18, "relaxation_energy_eV": 0.63, "mean_phonon_energy_meV": 25, "huang_rhys_factor": null, "classical_barrier_to_nonradiative_capture_eV": 0.96, "emission_peak_if_radiative_eV": 1.55, "emission_width_at_300_K_eV": 0.44}}, "ground_state": {"method": "r²SCAN", "program": "our DFT code", "energy_above_hull_meV_per_atom": 6, "magnetic_order": "none"}, "notes_on_the_results": {"notes": ["Aligned by the mean electrostatic potential, HSE06's valence-band top lies 0.28 eV below r²SCAN's, and its conduction-band bottom 0.07 eV above r²SCAN's, whose gap is 2.57 eV with the supercell's settings. These values leave out spin–orbit coupling, which narrows the ground state's gap by 0.29 eV. Unless it is said below, a deep level stays put while those edges move, so its depth changes by that edge's shift.", "The level (0/−2) takes more than one electron at once (negative U), and there the charge −1 lies 0.13 eV higher.", "At a charge of −2, it has 3 Be at 2.36 Å, and 3 Te atoms have moved 0.7 Å away from it. At a charge of 0, it has 2 Be at 2.31 to 2.39 Å and 1 Te at 2.64 Å, and one Te atom has moved 1.4 Å away from it. At a charge of +1, with one unpaired electron and 54% of the atoms' spin on two Te, it has 2 Be at 2.33 to 2.61 Å and 1 Te at 2.65 Å, and one Te atom has moved 1.3 Å away from it. At a charge of +2, it has 1 Be at 2.34 Å and 2 Te at 2.76 to 2.79 Å, and one Be atom has moved 1.6 Å away from it.", "At a charge of −2 the defect can capture a hole from the valence-band top, which frees 2.18 eV. The atoms then move, by 10.5 amu^½ Å in mass-weighted distance, and give 0.63 eV to phonons, so the emission peaks at 1.55 eV. Of that relaxation, 0.06 eV is the correction for the cell's size, mostly for the ions' polarisation beyond it. The motion and its forces are only those within the cell. By the forces that set off that motion, the phonons' mean energy is 25 meV, and so the Huang–Rhys factor is 25. That makes the band 0.30 eV wide at half its height in the cold, and 0.44 eV at 300 K. The two states' parabolas cross 0.96 eV up, which is the classical barrier to capture without light. Any error in HSE06's gap passes into these energies. This capture is at the level (−1/−2), 2.18 eV above the valence-band top and 0.74 eV below the conduction-band bottom. That isn't among the levels above, since the state at a charge of −1 misses being stable by 0.13 eV where it comes nearest. In that state, with one unpaired electron and 48% of the atoms' spin on two Te, it has 3 Be at 2.31 to 2.57 Å, and one Te atom has moved 1.1 Å away from it. Stiff modes rule the phonons' mean energy, and far softer ones the atoms' motion, so that Huang–Rhys factor can't be trusted. In our tests in GaN, this method's emission peaks were 0.15 to 0.9 eV too low.", "That near the valence-band top, and at so high a charge, (+2/+1) may not lie in the gap at all, given the error of the correction for the cell's size.", "These further numbers aren't settled. At a charge of −1 the search for a trapped hole found one that is bound by 1.73 eV, but only 23% of it lies on its leading atom. The distortion that traps the hole costs 0.33 eV, so that its light would peak at 0.86 eV.", "The level (+2/+1) lies inside r²SCAN's own valence band, and would leave the gap if it moved with that edge to HSE06's. The level (+1/0) lies inside r²SCAN's own valence band, and would leave the gap if it moved with that edge to HSE06's. The charge +1 is stable by only 0.08 eV, which is within this method's error, so it may not be stable at all. Each charge's spin was chosen at a k-point that splits degenerate levels, and in PBEsol unless another came close there, so a higher one may be the true one. Only the nearest neighbours are listed, so longer bonds may be left out. HSE06 often makes so wide a gap too narrow, by a few tenths of an eV or, in the widest, by over 2 eV, so levels may lie further from one edge or both than is given, and one just inside the true gap may be missed. The edges' error also passes into the formation energies of charged states, and of those with a shallow or localised carrier.", "The remaining notes are on the crystal's structure and ground state.", "The crystal lies 6 meV per atom above another structure of this formula, one from the Materials Project in space group F-43m."], "on_the_method": {"known_error": "This sort of defect wasn't checked systematically, but donors' levels deeper than 0.1 eV were 0.4 eV from measured ones on average, and anion vacancies' 0.6 eV; formation energies were 0.5 eV off for Schottky and Frenkel pairs, nearly all in halides, and a like calculation of neutral oxygen vacancies was 0.8 eV off."}}, "run_times": {"this_property": ["Our DFT code, r²SCAN single point (4 atoms, 144 k-points): 3 s on 4 vCPUs (AMD EPYC).", "Our DFT code, HSE06 single point (4 atoms, 144 k-points): 9 s on 16 vCPUs (AMD EPYC).", "Our DFT code, r²SCAN single point with band energies (4 atoms, 320 k-points, bands at 4 k-points): 8 s on 4 vCPUs (AMD EPYC).", "Our DFT code, r²SCAN DFPT Γ-point phonons, permittivity and Born charges with their ground state (4 atoms, 144 k-points, 600-point k-mesh for the density and further k-points of its own for the field's response): 31 s on 4 vCPUs (AMD EPYC).", "pydefect, finite-size charge corrections, 23 runs: 2 to 3 s each on 4 vCPUs, summing to 57 s.", "Its runs, timed or not, include those on the perfect crystal, and any on an element, but not those behind its hull of competing phases."]}}